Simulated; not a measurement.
{"formula": "ErPt4In", "space_group": "F-43m", "property": "electric field gradients and quadrupole couplings", "method": {"name": "r²SCAN", "program": "our DFT code", "known_error": "These runs use's own PAW data, which differ from the ground state's."}, "notes": ["The gradients are for atoms at rest. Vzz is the tensor's principal value of largest size.", "Spin–orbit coupling is left out, which can move the gradients at and beside Pt and In. In our tests it moved some heavy elements' by next to nothing, and Bi's in Bi₂Se₃ by over half.", "We haven't compared a gradient at Pt with measurement, so the known error doesn't cover it.", "In our tests on five metals of lanthanides with 4f in the core, each relaxed in both codes, our DFT code's and VASP's gradients at atoms other than the lanthanide and Pt differed by up to a quarter, and small ones and their asymmetries by more.", "The remaining notes are on the crystal's structure and ground state.", "Er is calculated as trivalent, with its 4f electrons held in the core, so their moment and levels are left out. Its PAW file is pslibrary's, regenerated with an added f projector that was set by agreement with VASP.", "The ground state's values with spin–orbit coupling are our DFT code's without it, plus the changes that VASP finds in r²SCAN, since our DFT code can't add it with our PAW files that hold 4f electrons in the core."], "structure": {"cell": {"a": 7.562}, "sites": [["Er", "4a", 0, 0, 0], ["Pt", "16e", 0.6247, 0.6247, 0.6247], ["In", "4c", 0.25, 0.25, 0.25]], "relaxed_in": "r²SCAN", "starting_structure": "a calculated one from the Materials Project"}, "values": {"sites": {"Er": {"Vzz_1e21_V_per_m2": 0.0}, "Pt": {"Vzz_1e21_V_per_m2": -31.4, "asymmetry": 0.0, "Vzz_axis": "along ⟨111⟩"}, "In": {"Vzz_1e21_V_per_m2": 0.0}}}, "ground_state": {"method": "r²SCAN", "program": "our DFT code", "energy_above_hull_meV_per_atom": 102, "magnetic_order_without_4f_moments": "none"}, "notes_on_the_results": {"notes": ["Among the atoms of Pt, Vzz lies along 4 different directions.", "By Löwdin's projections in our DFT code, Pt's d orbitals hold 8.98 electrons, and dxy + dx²−y² − (dxz + dyz)/2 − dz² is +0.12, with z along the axis of Vzz. These counts move charge from anions to cations, so they compare only between sites with like neighbours, and to about 0.03 electron. A positive imbalance makes Vzz more positive, but uneven p orbitals, which aren't counted, often outweigh it.", "The gradient at Pt is what is left of large parts that cancel."]}, "run_times": {"this_property": ["Our DFT code, r²SCAN single point with electric field gradients (6 atoms, 15×15×15 k-mesh): 24 s on 4 vCPUs (Intel Xeon).", "Our DFT code, r²SCAN single point with electric field gradients on a coarser k-mesh as a check (6 atoms, 12×12×12 k-mesh): 28 s on 4 vCPUs (Intel Xeon).", "Our DFT code, r²SCAN single point (6 atoms, 9×9×9 k-mesh): 6 s on 4 vCPUs (AMD EPYC).", "Together these used 3.9 vCPU-minutes."]}}